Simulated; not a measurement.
{"formula": "SiP2", "space_group": "Pa-3", "property": "relaxed structure and ground state", "method": {"name": "rVV10", "program": "VASP 6.6.1", "in_general": "The crystal is relaxed with density functional theory in VASP, a plane-wave PAW code, using rVV10, a nonlocal van der Waals functional, with spin. DFT starts from a learned potential's guess (PET-MAD or PET-OMat) where that lies near the starting structure, and from the starting structure too where the guess goes far. A few collinear magnetic orders are tried wherever a moment survives, and the relaxation keeps the starting symmetry unless such an order lowers it. All this is at 0 K, for perfectly ordered crystals, without zero-point energy, spin–orbit coupling or a Hubbard U. VASP gives the energies, forces and stresses, and our own optimiser moves the atoms and the cell, with the stress corrected for the finite cutoff."}, "values": {"volume_Å3_per_atom": 16.29, "density_g_per_cm3": 3.06, "formation_energy_eV_per_atom": -0.067, "band_gap_eV": 0.0, "magnetic_order": "none"}, "structure": {"cell": {"a": 5.804}, "sites": [["Si", "4a", 0, 0, 0], ["P", "8c", 0.3917, 0.3917, 0.3917]], "relaxed_in": "rVV10", "starting_structure": "a measured one from the Crystallography Open Database", "before_relaxation": {"space_group": "Pa-3", "cell": {"a": 5.691}, "sites": [["Si", "4a", 0, 0, 0], ["P", "8c", 0.3906, 0.3906, 0.3906]]}}, "measured": ["Measured at an unlisted temperature: a = 5.691 Å (Zeitschrift für Kristallographie 167, 1, 1984; COD 8104412). The relaxed volume is 6.1% larger. In the measured cell, the relaxed fractional coordinates put every atom within 0.02 Å of its measured place."], "notes_on_the_results": {"notes": ["Relaxed SiP₂: space group Pa-3, 12 atoms in the primitive cell, 16.29 Å³ per atom, 3.06 g/cm³", "Neighbours: Si has 6 P at 2.44 Å [SiP₆ octahedron, angles 86 to 94°]. P has 1 P at 2.18 Å and 3 Si at 2.44 Å.", "Formation energy: −0.067 eV per atom, from Si (space group Fd-3m) and black P (space group Cmce; measured enthalpies start from red P or else from white P, which lies higher).", "Magnetism: no moments survive from a start with parallel spins.", "Band gap (rVV10): none, so it is a metal. Its electrons could fill whole bands, but these overlap the next by at least 0.72 eV. The density of states at the Fermi level, averaged over about 0.1 eV, is 0.14 per eV per atom."]}, "run_times": {"this_calculation": ["VASP, rVV10 single point, 2 runs (12 atoms): 15 s (32 k-points, spin-polarised, light settings) and 25 s (250 k-points) on 16 vCPUs.", "The learned potential PET-OMat, finite-difference Hessian to precondition DFT's relaxation (12 atoms): 11 s on 4 vCPUs (AMD EPYC).", "VASP, rVV10 relaxation (12 atoms, 5×5×5 k-mesh, 3 steps): 53 s on 16 vCPUs (AMD EPYC).", "VASP, rVV10 single point with band energies (12 atoms, 250 k-points, bands at 65 k-points): 28 s on 16 vCPUs (AMD EPYC).", "Together these used 33 vCPU-minutes."]}}